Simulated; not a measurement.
{"formula": "Ba3Nb6Si4O26", "space_group": "P-62m", "property": "phonon spectrum", "method": {"name": "harmonic phonons by finite displacements in r²SCAN", "program": "Our DFT code for the forces and phonopy 4.13 for the interpolation, with our own scripts for the force constants and sums", "known_error": "In our tests of r²SCAN, 11 of 136 crystals with a measured structure had an imaginary mode, and in 7 crystals whose lowest mode was at 20i to 73i cm⁻¹, VASP's lay within 9 cm⁻¹ of it."}, "notes": ["The force constants are from frozen waves at 4 distinct wavevectors, on a superlattice that is at least 15 Å across.", "The LO–TO splitting is from Born charges and ε∞ found by perturbation theory in our DFT code with r²SCAN.", "The optical frequencies at Γ are without the shift of the longitudinal modes.", "The zone's boundary is listed only where a wave doubles the cell.", "The dispersion's lines are in the reciprocal axes of the conventional cell, and run from Γ up to the wave that doubles the primitive cell. A point with * is interpolated, which is least sure for the lowest branches, and can make a real mode imaginary. At ζ = 0 the longitudinal modes have their shift for that direction. Only the lowest and the highest modes are listed, and … stands for the rest.", "A negative frequency is an imaginary one.", "The remaining notes are on the crystal's structure and ground state.", "The gap in r²SCAN is typically 20 to 30% too narrow, by our tests."], "caution": "Some of these results are doubtful; see the notes after them.", "values": {"has_imaginary_modes": true, "most_imaginary_frequency_cm-1": -160, "most_imaginary_at": "Γ", "highest_frequency_cm-1": 1225, "optical_frequencies_at_gamma_cm-1": [-160, -123, -123, 75, 75, 78, 82, 86, 86, 94, 94, 98, 98, 101, 101, 126, 138, 138, 140, 142, 154, 163, 164, 164, 164, 176, 176, 184, 190, 190, 202, 202, 214, 215, 229, 231, 231, 234, 234, 234, 244, 244, 245, 272, 272, 279, 284, 284, 300, 300, 308, 308, 311, 311, 311, 312, 313, 313, 332, 332, 365, 365, 373, 373, 388, 393, 401, 401, 407, 415, 415, 415, 425, 444, 444, 447, 455, 455, 464, 493, 501, 501, 508, 515, 515, 520, 520, 538, 544, 544, 559, 559, 563, 720, 722, 722, 736, 807, 807, 826, 899, 899, 906, 906, 920, 970, 993, 1002, 1002, 1012, 1014, 1014, 1181, 1188], "highest_longitudinal_frequency_at_gamma_cm-1": 1224, "frequencies_at_zone_boundary_cm-1": {"M": [-146, -128, -125, 62, 65, 67, 75, 75, 79, 84, 88, 93, 94, 99, 104, 114, 114, 116, 122, 126, 129, 141, 142, 150, 152, 158, 168, 180, 180, 184, 184, 188, 194, 196, 197, 204, 207, 212, 232, 232, 234, 244, 249, 250, 254, 266, 272, 272, 277, 279, 286, 287, 297, 299, 299, 305, 308, 311, 311, 320, 326, 337, 352, 363, 375, 391, 392, 398, 403, 408, 412, 413, 416, 424, 427, 432, 439, 454, 456, 464, 465, 469, 486, 499, 499, 501, 502, 511, 516, 532, 539, 545, 550, 551, 555, 571, 722, 730, 736, 797, 798, 812, 830, 898, 904, 910, 917, 978, 984, 991, 991, 1000, 1009, 1017, 1051, 1183, 1186], "A": [46, 46, 69, 77, 80, 80, 82, 82, 88, 88, 90, 105, 105, 126, 126, 130, 136, 136, 137, 142, 142, 142, 142, 147, 154, 154, 179, 183, 183, 195, 196, 199, 199, 211, 211, 225, 225, 225, 234, 234, 243, 243, 247, 247, 270, 270, 278, 287, 287, 290, 299, 303, 303, 304, 304, 317, 317, 319, 320, 320, 331, 342, 342, 362, 369, 369, 376, 376, 379, 392, 392, 393, 396, 396, 412, 420, 422, 422, 439, 498, 498, 506, 506, 520, 520, 521, 536, 536, 540, 540, 546, 546, 547, 555, 564, 687, 706, 758, 758, 781, 781, 819, 821, 901, 901, 904, 904, 923, 982, 991, 1006, 1006, 1011, 1012, 1012, 1184, 1225], "L": [66, 73, 74, 76, 78, 82, 82, 83, 83, 108, 109, 110, 111, 124, 125, 128, 128, 132, 132, 142, 146, 147, 164, 165, 165, 166, 182, 187, 191, 194, 194, 195, 199, 209, 211, 221, 222, 227, 234, 238, 243, 252, 252, 252, 256, 265, 268, 274, 275, 280, 284, 294, 295, 305, 310, 313, 314, 319, 322, 323, 345, 346, 346, 361, 362, 369, 374, 379, 380, 396, 404, 408, 409, 411, 414, 420, 424, 435, 440, 492, 499, 504, 506, 507, 510, 522, 526, 526, 530, 544, 544, 555, 557, 559, 563, 692, 702, 713, 756, 772, 786, 816, 816, 900, 902, 917, 923, 954, 979, 990, 1008, 1008, 1009, 1010, 1023, 1192, 1200]}, "dispersion_cm-1": {"(ζ, 0, 0)": {"ζ = 0": [-160, -123, -123, 0, 0, 0, 75, 78, 82, 85, 86, 86, 95, 98, 98, 100, 101, 102, 126, 138, "…", 1012, 1014, 1051, 1181, 1188], "ζ = 1/4*": [-154, -125, -124, 39, 42, 66, 72, 79, 82, 83, 85, 85, 94, 100, 103, "…", 1010, 1017, 1052, 1182, 1187], "ζ = 1/2": [-146, -128, -125, 62, 65, 67, 75, 75, 79, 84, 88, 93, 94, 99, 104, "…", 1009, 1017, 1051, 1183, 1186]}, "(ζ, ζ, 0)": {"ζ = 0": [-160, -123, -123, 0, 0, 0, 75, 78, 82, 85, 86, 86, 95, 98, 98, 100, 101, 102, 126, 138, "…", 1012, 1014, 1051, 1181, 1188], "ζ = 1/3*": [-144, -127, -127, 67, 70, 70, 72, 72, 84, 84, 86, 93, 93, 104, 104, 115, 119, 121, 121, 128, 128, 130, "…", 991, 991, 996, 1014, 1014, 1044, 1184, 1184], "ζ = 1/2": [-146, -128, -125, 62, 65, 67, 75, 75, 79, 84, 88, 93, 94, 99, 104, "…", 1009, 1017, 1051, 1183, 1186]}, "(0, 0, ζ)": {"ζ = 0": [-123, -123, 0, 0, 0, 75, 75, 78, 82, 86, 86, 95, 95, 98, 98, 101, 101, 110, 138, 138, 140, 142, 154, 163, "…", 1002, 1002, 1012, 1014, 1014, 1181, 1224], "ζ = 1/4*": [34, 34, 64, 65, 65, 74, 81, 84, 84, 89, 89, 95, 95, 103, 103, 118, 118, 124, 133, 135, 135, 141, 145, "…", 1005, 1005, 1011, 1012, 1012, 1183, 1224], "ζ = 1/2": [46, 46, 69, 77, 80, 80, 82, 82, 88, 88, 90, 105, 105, 126, 126, 130, 136, 136, 137, 141, 141, 142, 142, "…", 1006, 1006, 1011, 1012, 1012, 1184, 1225]}}, "density_of_states": {"bin_width_cm-1": 100, "percent_of_modes": [9, 19, 18, 13, 11, 11, 0, 4, 3, 5, 4, 1, 0], "percent_imaginary": 0.8}, "mean_frequency_cm-1": null, "zero_point_energy_meV_per_atom": null, "vibrational_entropy_J_per_K_mol_atoms": null, "isochoric_heat_capacity_J_per_K_mol_atoms": null}, "structure": {"cell": {"a": 9.05, "c": 7.713}, "sites": [["Ba", "3f", 0.3978, 0, 0], ["Nb", "6i", 0.7619, 0, 0.2565], ["Si", "4h", "1/3", "2/3", 0.2924], ["O", "2d", "1/3", "2/3", 0.5], ["O", "3f", 0.7746, 0, 0], ["O", "3g", 0.7156, 0, 0.5], ["O", "6i", 0.1772, 0, 0.2703], ["O", "12l", 0.1837, 0.696, 0.2138]], "relaxed_in": "r²SCAN", "starting_structure": "a measured one from the Crystallography Open Database"}, "ground_state": {"method": "r²SCAN", "program": "our DFT code", "energy_above_hull_meV_per_atom": 0, "magnetic_order": "none"}, "notes_on_the_results": {"notes": ["There are imaginary modes at 2 of the 4 wavevectors that were calculated. The lowest calculated mode is 160i cm⁻¹ at Γ. It has 54% of its kinetic energy on Nb and 40% on O, and moves the atoms mostly along c. O moves furthest. So the crystal would distort at 0 K, unless zero-point motion prevents it. Heat can make such a structure stable, which harmonic phonons can't show.", "The sums over the modes don't count as values, since they need every mode to be real. With every imaginary mode, which is 0.8% of all, taken as a real one of the same size, the sums over the zone give a mean frequency of 403 cm⁻¹, a zero-point energy of 75.0 meV per atom, and at 298 K an entropy of 19.4 and a heat capacity of 18.1 J/(K·mol of atoms). The lowest gap in the spectrum runs from 830 to 896 cm⁻¹."]}, "run_times": {"this_property": ["Our DFT code, r²SCAN single point (39 atoms, 48 k-points): 65 s on 4 vCPUs (AMD EPYC).", "Our DFT code, r²SCAN single point, 100 runs: from 24 s (39 atoms, 48 k-points) to 2.4 min (78 atoms, 24 k-points) on 16 vCPUs, summing to 83 min.", "Our DFT code, r²SCAN DFPT permittivity and Born charges with their ground state (39 atoms, 36 k-points, further k-points of its own for the field's response): 65 s on 16 vCPUs (AMD EPYC).", "phonopy, phonon spectrum and thermal properties from given force constants (39 atoms): 7 s on 4 vCPUs (AMD EPYC).", "phonopy, phonon density of states from given force constants (39 atoms): 3 s on 4 vCPUs (AMD EPYC).", "phonopy, phonon dispersion from given force constants (39 atoms): 2 s on 4 vCPUs (AMD EPYC).", "Together these used 22 vCPU-hours."]}}